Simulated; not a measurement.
{"formula": "Bi2MgO5", "space_group": "Pbca", "property": "point defect", "of": {"defect": "O vacancy", "site": ["O", "8c", 0.0262, 0.6797, 0.6889]}, "method": {"name": "r²SCAN supercell at one k-point, searched from several starting structures in PBEsol, corrected for its size, and set against HSE06's band edges", "program": "VASP 6.6.1, with our DFT code for the band edges and the permittivity, and pydefect 0.10.1 for the correction", "known_error": "Seven anion vacancies' levels were 0.6 eV from measured ones on average; formation energies were 0.5 eV off for Schottky and Frenkel pairs, nearly all in halides, and a like calculation of neutral oxygen vacancies was 0.8 eV off."}, "caution": "Some of these results are doubtful; see the notes after them.", "structure": {"cell": {"a": 5.506, "b": 16.031, "c": 10.122}, "sites": [["Bi", "8c", 0.1134, 0.2478, 0.137], ["Bi", "8c", 0.1042, 0.0648, 0.8834], ["Mg", "8c", -0.053, 0.5987, 0.1438], ["O", "8c", 0.0262, 0.6797, 0.6889], ["O", "8c", 0.1049, 0.5119, 0.7694], ["O", "8c", 0.1806, 0.6353, 0.0058], ["O", "8c", 0.1871, 0.5512, 0.4811], ["O", "8c", 0.3197, 0.1699, 0.2714]], "relaxed_in": "r²SCAN", "starting_structure": "a calculated one from the Materials Project"}, "values": {"host_band_gap_eV": 1.66, "stable_charges": [2, 1, 0], "further_charges_may_be_stable": true, "transition_levels": [{"charges": "+2/+1", "above_valence_band_eV": 0.93, "below_conduction_band_eV": 0.73}, {"charges": "+1/0", "above_valence_band_eV": 1.01, "below_conduction_band_eV": 0.65}], "formation_energy_with_fermi_level_at_valence_band_top_eV": {"+2": -0.58, "+1": 0.34, "0": 1.36}, "formation_energy_with_fermi_level_in_mid_gap_eV": 1.08, "growth_for_these_energies": {"chemical_potentials_from_elements_at_0_K_eV": {"O": -0.04}, "in_equilibrium_with": ["the phases into which the crystal would decompose, in its place", "solid Bi₄O₇ from the Materials Project", "solid BiO₂ from the Materials Project"]}, "unpaired_electrons": {"+2": 0, "+1": 1, "0": 0}, "capture_of_a_carrier": {"charge_before": 1, "captures": "hole", "zero_phonon_line_eV": 0.93, "relaxation_energy_eV": 0.66, "mean_phonon_energy_meV": 30, "huang_rhys_factor": 21.9, "classical_barrier_to_nonradiative_capture_eV": 0.03, "emission_peak_if_radiative_eV": null, "emission_width_at_300_K_eV": null}}, "ground_state": {"method": "r²SCAN", "program": "our DFT code", "energy_above_hull_meV_per_atom": 34, "magnetic_order": "none"}, "notes_on_the_results": {"notes": ["Charges from +2 to −2 were calculated, in a supercell of 128 atoms whose images lie 11.0 Å apart. There, at one mean-value k-point, away from Γ, VASP relaxed 16 defect structures with PBEsol, and then, with r²SCAN, the best at each charge that the defect held. A relaxation stops, often at its first step in the second functional, once it is predicted to gain under 4 meV more in the first or 8 meV in the second, and that gain is counted. One that runs out of steps may have up to 50 meV left. The size correction (after Kumagai and Oba) uses a static permittivity of 16 to 22 by axis. Of three sites it is on the one that is lowest at a charge of 0, by 0.10 and 0.86 eV in PBEsol. Its other charges were started only there, and on another site its levels may differ. Of the five sites that O has, only three were calculated.", "Aligned by the mean electrostatic potential, HSE06's valence-band top lies 0.56 eV below r²SCAN's, and its conduction-band bottom 0.17 eV above r²SCAN's, whose gap is 0.93 eV with the supercell's settings. These values leave out spin–orbit coupling, which hardly changes the ground state's gap. Unless it is said below, a deep level stays put while those edges move, so its depth changes by that edge's shift.", "At a charge of 0, its 3 nearest Bi (at first 2.11 to 2.36 Å away) move by up to 0.3 Å outwards and 0.2 Å inwards. At a charge of +1, with one unpaired electron and 65% of the atoms' spin on two O and one Bi, its 3 nearest Bi (at first 2.11 to 2.36 Å away) move by up to 0.3 Å outwards. At a charge of +2, its 3 nearest Bi (at first 2.11 to 2.36 Å away) move by 0.1 to 0.3 Å outwards.", "By these energies the crystal can't form from O₂ at 1000 K and 1 bar (−1.10 eV for O), so, of the growths that its competing phases allow, the one that needs the least of that gas is taken, whether or not it is the best. These energies put the crystal 34 meV per atom above its competing phases of other formulas, so it is taken as level with them, which narrows the chemical potentials' range or fixes them.", "At a charge of +1 the defect can capture a hole from the valence-band top, which frees 0.93 eV. The atoms then move, by 5.0 amu^½ Å in mass-weighted distance, and give 0.66 eV to phonons, so the emission peaks at 0.28 eV. Of that relaxation, 0.12 eV is the correction for the cell's size, mostly for the ions' polarisation beyond it. The motion and its forces are only those within the cell. By the forces that set off that motion, the phonons' mean energy is 30 meV, and so the Huang–Rhys factor is 22. That makes the band 0.33 eV wide at half its height in the cold, and 0.46 eV at 300 K. The two states' parabolas cross 0.03 eV up, which is the classical barrier to capture without light. Any error in HSE06's gap passes into these energies. Stiff modes rule the phonons' mean energy, so the Huang–Rhys factor is a lower bound. By these energies so much of what the capture frees goes to phonons that it would hardly give light, so its peak and width are only for information. The hole is taken from its band's edge, though by this method it first traps itself in this crystal, by 0.33 eV, which would lower the zero-phonon line by as much. In our tests in GaN, this method's emission peaks were 0.15 to 0.9 eV too low.", "A separate search, for the crystal's doping limits, found this defect lower, with a formation energy at the valence-band top of −2.21 eV at a charge of +4 and −0.93 eV at +2, though perhaps on another site. So a stable charge or a level may be missing or wrong here.", "With the Fermi level less than 0.29 eV above the valence-band top its energy is below zero, so it would form until it had pushed the Fermi level back.", "The charge +1 is stable by only 0.04 eV, which is within this method's error, so it may not be stable at all.", "The remaining notes are on the crystal's structure and ground state.", "The crystal's relaxation moved far from the starting structure.", "At its size, the gap in r²SCAN is typically 20 to 40% too narrow, by our tests, and can be under half the real one."]}, "run_times": {"this_property": ["Our DFT code, r²SCAN single point (64 atoms, 12 k-points): 30 s on 4 vCPUs (Intel Xeon Platinum 8488C).", "Our DFT code, HSE06 single point with band energies (64 atoms, 8 k-points, bands at 1 k-point): 5.0 min on 32 vCPUs (AMD EPYC).", "Our DFT code, r²SCAN single point with band energies (64 atoms, 30 k-points, bands at 4 k-points): 49 s on 4 vCPUs (Intel Xeon 6975P-C).", "Our DFT code, r²SCAN DFPT Γ-point phonons, permittivity and Born charges with their ground state (64 atoms, 30 k-points, further k-points of its own for the field's response): 24 min on 16 vCPUs (AMD EPYC).", "pydefect, finite-size charge corrections, 15 runs: 2 to 4 s each on 4 vCPUs, summing to 42 s.", "Its runs, timed or not, include those on the perfect crystal, and any on an element, but not those behind its hull of competing phases."]}}